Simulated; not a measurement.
{"formula": "Nd2Ir2O7", "space_group": "Fd-3m", "property": "magnetic ordering temperature, exchange couplings and magnons", "method": {"name": "r²SCAN linear response, with a classical Monte Carlo", "program": "Our DFT code and UppASD 6.0.2", "known_error": "Our tests had too few crystals with such spins to give its error, but a weak ferromagnet's temperature can be over ten times too high."}, "notes": ["These values belong to the calculated collinear order, which may well not be the real one, and another order would have others.", "The spins are turned slightly, with all the electrons free to relax, and the energy is mapped on E = −Σ J e·e over pairs of unit vectors, so a positive J favours parallel spins.", "The response is on a k-mesh of 343 points, with 232 empty bands and a smearing of 0.1 eV.", "The model leaves out anisotropy, which can hold a collinear order against a small gain.", "The Curie–Weiss temperature is much rougher than an ordering temperature, and can have the wrong sign where couplings compete.", "A coupling's neighbours are the number of such pairs that an atom of its first site has, on average.", "The values leave out spin–orbit coupling.", "The remaining notes are on the crystal's structure and ground state.", "Nd is calculated as trivalent, with its 4f electrons held in the core, so their moment and levels are left out. Its PAW file is pslibrary's, regenerated with an added f projector that was set by agreement with VASP.", "Without a U, r²SCAN can turn an insulating oxide or halide with moments into a metal.", "r²SCAN can give a metal moments that are too large, or that the real one lacks, and can choose the wrong order."], "caution": "Some of these results are doubtful; see the notes after them.", "values": {"curie_temperature_without_4f_moments_K": null, "mean_field_temperature_without_4f_moments_K": null, "curie_weiss_temperature_without_4f_moments_K": 64, "model_keeps_the_order": false, "magnon_bandwidth_meV": null, "mean_spins_with_what_they_induce_μB": {"Ir": 0.93}, "chief_couplings": [{"pair": "Ir–Ir", "distance_Å": 3.68, "neighbours": 6, "J_meV": 9.4}, {"pair": "Ir–Ir", "distance_Å": 6.37, "neighbours": 12, "J_meV": -0.9}, {"pair": "Ir–Ir", "distance_Å": 7.35, "neighbours": 12, "J_meV": -2.3}, {"pair": "Ir–Ir", "distance_Å": 8.22, "neighbours": 12, "J_meV": 0.43}, {"pair": "Ir–Ir", "distance_Å": 9.72, "neighbours": 24, "J_meV": -0.26}, {"pair": "Ir–Ir", "distance_Å": 11.03, "neighbours": 6, "J_meV": -0.7}, {"pair": "Ir–Ir", "distance_Å": 11.03, "neighbours": 12, "J_meV": 0.0}]}, "structure": {"origin_choice": 2, "cell": {"a": 10.395}, "sites": [["Nd", "16c", 0, 0, 0], ["Ir", "16d", 0.5, 0.5, 0.5], ["O", "8a", 0.125, 0.125, 0.125], ["O", "48f", 0.4186, 0.125, 0.125]], "relaxed_in": "r²SCAN", "starting_structure": "a calculated one from the Materials Project"}, "measured": ["The measured magnetic order of its Nd atoms is antiferromagnetic, in an all-in/all-out pattern on both Nd and Ir, at 1.8 K, by neutron diffraction, on a powder (Guo et al., arXiv:1610.03968, 2016). The calculation holds the 4f electrons of Nd in the core, and so leaves out their moments.", "The measured Néel temperature of its Ir atoms is 33 K (quoted by Xu et al., arXiv:2302.00579, 2023).", "A real order can be non-collinear, or repeat over a longer distance than any of the few arrangements that are calculated."], "ground_state": {"method": "r²SCAN", "program": "our DFT code", "energy_above_hull_meV_per_atom": 1, "magnetic_order_without_4f_moments": "ferromagnetic", "kind_of_order_is_decided_in_this_method": false}, "notes_on_the_results": {"notes": ["An oxide or a halide without a gap is often a false metal, whose couplings can be far from the real crystal's.", "In this calculation it is a metal. The 4f spins of Nd are left out, since those electrons are held in the core. So these results are for the other spins alone. In the real crystal the 4f spins couple to those, which can change the order, its temperature and its magnons, most where the other spins' own couplings are weak.", "All of one atom's couplings add up to: Ir +16.5 meV. The model fades them out between 7 and 14 Å, and each sum is of the faded ones, though the chief couplings are given whole.", "Cooled in UppASD, the model ends in a spiral with a period of about 13 Å, 11 meV per spin below this order. That gain is 57.2% of the cooled state's energy. In that state the Ir–Ir pairs at 3.68 Å that are parallel in this order have a mean cosine of +0.54, and the Ir–Ir pairs at 7.35 Å that are parallel in this order have a mean cosine of −0.21.", "In a classical Monte Carlo (UppASD) the cooled state orders at 38 K, against 149 K in mean field. Since that state isn't the collinear order that was calculated, neither of its temperatures is given as a value. Couplings from small turns may not hold so far from the calculated order, so they suggest only that turning some spins would lower it. Moments this small change their size as they turn, which the model leaves out, so the temperatures may be wrong by a factor of two or more.", "The remaining notes are on the crystal's structure and ground state.", "The magnetic order is undecided, since the lowest states are too close to rank with confidence.", "The Ir ions lie on a symmetry axis and, by a rough count from the net moment, may have their d level partly filled, and no run started from a Jahn–Teller distortion that alternates from ion to ion. So r²SCAN could have missed a gap that needs such a distortion, or an order of the orbitals or charges.", "The ground state leaves out spin–orbit coupling, which is strong on Ir, and can change or remove the moments, and with them the order and any gap.", "A further run with spin–orbit coupling ended with markedly other moments than the ground state's, which may or may not be the coupling's doing."]}, "run_times": {"this_property": ["Our DFT code, r²SCAN single point (22 atoms, 4×4×4 k-mesh, spin-polarised, light settings): 13 s on 4 vCPUs (AMD EPYC).", "Our DFT code, r²SCAN single point with exchange couplings (22 atoms, 7×7×7 k-mesh, spin-polarised): 17 min on 16 vCPUs (AMD EPYC).", "UppASD, classical Heisenberg Monte Carlo temperature scan with the model's ground state (4 spins and 324 couplings per cell, supercells of some thousands of spins): 24 s on 16 vCPUs (Intel Xeon).", "Together these used 4.6 vCPU-hours."]}}